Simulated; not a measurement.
{"formula": "ZnGaAl", "space_group": "C2/m", "property": "relaxed structure and formation energy", "method": {"name": "r²SCAN", "program": "dft", "known_error": "On alloys and other crystals with few anions or none in our tests, it missed measured formation enthalpies by 0.05 eV per atom and volumes by 1.5% on average. Its competing phases and elements may have used any of our builds. Put on one zero, their energies agreed within 0.13 meV per atom in nine of ten, but about one magnetic run in fifty ended in another state."}, "notes": ["A learned potential took the relaxation's first steps, and DFT finished it. No distortion of lower symmetry was looked for, except any that an order of spins or orbitals brings, so the crystal may be unstable against one.", "The hull is built from a list of measured and predicted phases of these elements, in the same method. Most of those were relaxed by a learned potential and then loosely by DFT, which in a few left the potential's cell as it was.", "The states at the Fermi level are averaged over about 0.1 eV.", "The formation energy is relative to hcp Zn, α-Ga and fcc Al.", "Our list of phases has no other structure of this formula, so none was compared."], "values": {"formation_energy_eV_per_atom": 0.06, "energy_above_hull_meV_per_atom": 60, "cohesive_energy_eV_per_atom": 2.57, "band_gap_eV": 0.0, "states_at_fermi_level_per_eV_per_atom": 0.33, "unenhanced_sommerfeld_coefficient_mJ_per_K2_per_mol_of_atoms": 0.77, "density_g_per_cm3": 5.51, "volume_Å3_per_atom": 16.28, "magnetic_order": "none", "dimensions_of_bonding": 3, "is_polar": false, "nearest_neighbours_Å": {"Zn–Ga": 2.62, "Zn–Zn": 2.62, "Zn–Al": 2.74}, "neighbours": {"Zn": "1 Zn at 2.62 Å, 5 Ga at 2.62 to 3.03 Å and 4 Al (2 at 2.74 and 2 at 2.76 Å)", "Ga": "5 Zn at 2.62 to 3.03 Å, 1 Ga at 2.65 Å and 4 Al (2 at 2.76 and 2 at 2.80 Å)", "Al": "4 Zn (2 at 2.74 and 2 at 2.76 Å), 4 Ga (2 at 2.76 and 2 at 2.80 Å) and 4 Al (1 at 2.77, 1 at 2.85 and 2 at 2.93 Å) [cuboctahedron]"}, "lowest_mixture_of_other_formulas": [{"formula": "Al", "share_of_atoms": 0.333}, {"formula": "Ga", "share_of_atoms": 0.333}, {"formula": "Zn", "share_of_atoms": 0.333}], "energy_above_that_mixture_meV_per_atom": 60}, "structure": {"cell": {"a": 5.855, "b": 5.619, "c": 6.118, "beta": 103.92}, "sites": [["Zn", "4i", 0.1646, 0, 0.6874], ["Ga", "4i", 0.3207, 0, 0.3203], ["Al", "4g", 0, 0.2537, 0]], "relaxed_in": "r²SCAN", "before_relaxation": {"source": "a calculated one from the Alexandria database", "space_group": "C2/m", "cell": {"a": 6.02, "b": 5.618, "c": 6.225, "beta": 103.3}, "sites": [["Zn", "4i", 0.1643, 0, 0.6894], ["Ga", "4i", 0.3189, 0, 0.3229], ["Al", "4g", 0, 0.2538, 0]]}}, "notes_on_the_results": {"notes": ["No lower state came from starting with parallel spins."]}, "run_times": {"relaxation_and_ground_state": ["The learned potential PET-MAD, first guess at the structure, which DFT may not use (6 atoms): 16 s on 4 vCPUs (Intel Xeon).", "r²SCAN single point, 5 runs (6 atoms): from 8 s (360 k-points, light settings) to 24 s (1,008 k-points) on 4 vCPUs (Intel Xeon), summing to 67 s.", "r²SCAN relaxation, 2 runs (6 atoms, 7 steps): 7 s (405 k-points) and 16 s (1,008 k-points) on 16 vCPUs (Intel Xeon).", "r²SCAN single point with band energies (6 atoms, 605 k-points, bands at 624 k-points): 10 s on 16 vCPUs (Intel Xeon).", "Together these used 14 vCPU-minutes."]}}